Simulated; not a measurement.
{"formula": "Zr4NiRu3", "space_group": "Pmmm", "property": "magnetic ground state among collinear orders", "method": {"name": "r²SCAN", "program": "dft", "known_error": "On metals of V to Ni other than oxides and halides in our tests, it told rightly whether a magnet has a net moment or is an antiferromagnet in 82 of 96, made strong magnets' net moments 14% too large on average, and gave moments to 13 of 22 that have no magnetic order. Its competing phases and elements may have used any of our builds. Put on one zero, their energies agreed within 0.13 meV per atom in nine of ten, but about one magnetic run in fifty ended in another state."}, "notes": ["The moments are spins alone, and a site's is that within a sphere whose radius is about 0.4 of its atom's shortest bond.", "Plain r²SCAN's moments in the antiferromagnetic metals that we tested were about right where the measured ones are large, but 1 to 2 μB too high where those are about 2 μB or less. Plain r²SCAN also gives moments, small or large, to many metals that have no magnetic order."], "caution": "Some of these results are doubtful; see the notes after them.", "structure": {"cell": {"a": 3.251, "b": 4.592, "c": 9.183}, "sites": [["Zr", "1a", 0, 0, 0], ["Zr", "1c", 0, 0, 0.5], ["Zr", "2r", 0, 0.5, 0.2474], ["Ni", "1f", 0.5, 0.5, 0], ["Ru", "1h", 0.5, 0.5, 0.5], ["Ru", "2s", 0.5, 0, 0.2491]], "relaxed_in": "r²SCAN", "starting_structure": "a calculated one from the Alexandria database"}, "values": {"magnetic_order": "antiferromagnetic", "kind_of_order_is_decided_in_this_method": true, "net_moment_μB_per_formula_unit": 0.0, "site_moments_μB": {"Ni": [0.72, -0.72]}, "list_of_orders": [{"order": "the ground state's order (spins opposed in all of the Ni–Ni pairs at 3.25 Å, all at 4.59 Å and all at 9.20 Å)", "energy_meV_per_magnetic_atom": -44}, {"order": "spins opposed in all of the Ni–Ni pairs at 3.25 Å, all at 4.59 Å and none at 9.20 Å", "energy_meV_per_magnetic_atom": -32}, {"order": "spins opposed in all of the Ni–Ni pairs at 3.25 Å, none at 4.59 Å and all at 9.20 Å", "energy_meV_per_magnetic_atom": -26}, {"order": "spins opposed in all of the Ni–Ni pairs at 3.25 Å, none at 4.59 Å and none at 9.20 Å", "energy_meV_per_magnetic_atom": -16.6}, {"order": "parallel spins", "energy_meV_per_magnetic_atom": 0}]}, "ground_state": {"method": "r²SCAN", "program": "dft", "energy_above_hull_meV_per_atom": 50}, "notes_on_the_results": {"notes": ["By their coarse meshes of k-points, the list's energies can be several meV off.", "Spins are opposed in all of the Ni–Ni pairs at 3.25 Å and in all at 4.59 Å. The spins form alternating (111) layers, 2.5 Å apart.", "This is the lowest state found from 11 collinear starts. The list's distances and energies, per Ni, are from rougher runs with fewer k-points, on the structure relaxed from parallel spins. With the two compared states relaxed and with the full k-points, this state lies 46 meV per Ni below parallel spins. The list leaves out further states, from −15.9 up."]}}